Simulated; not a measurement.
{"formula": "TeO2", "space_group": "Ima2", "property": "surface energy and band edges", "of": {"face": "(0 1 0)", "termination": "O, with TeO2 at 0.76 Å beneath it as cut"}, "method": {"name": "r²SCAN on a slab, with HSE06 for the band edges that are marked so", "program": "dft", "known_error": "In our tests on ten faces, ionisation energies were on average 0.4 eV off in HSE06 and 0.8 in r²SCAN, and up to 1.1 and 1.7 too low (MgO), and seven faces' affinities 0.3 and 0.4 eV off on average, and up to 0.9 and 1.2; the surface energy is untested."}, "notes": ["The band edges are the crystal's own, and leave out the face's states in the gap.", "The cut breaks 6.5 Te–O (2.05 Å) bonds per nm², for the two new faces together.", "The slab is bare and stoichiometric. A learned potential (PET-OMat) chose its cut and starting positions, from which r²SCAN relaxed it, with its middle held. A reconstruction may have been missed.", "The remaining notes are on the crystal's structure and ground state.", "The gap in r²SCAN is typically 20 to 30% too narrow, by our tests.", "With spin–orbit coupling a gap in r²SCAN is usually too narrow, so it needn't be nearer the real one than the gap without."], "values": {"surface_energy_J_per_m2": 0.38, "ionisation_energy_eV": 7.13, "electron_affinity_eV": 3.92, "ionisation_energy_hse06_eV": 7.64, "electron_affinity_hse06_eV": 3.71, "gap_at_face_eV": 3.01, "empty_surface_states_below_conduction_bottom_eV": 0.21, "tensile_surface_stress_averaged_over_directions_N_per_m": 0.0, "outer_atoms_move_out_from_slab_middle_A": {"O": 0.34}}, "structure": {"cell": {"a": 6.885, "b": 13.096, "c": 4.502}, "sites": [["Te", "4b", 0.25, 0.127, 0], ["Te", "4b", 0.25, 0.6437, 0.2071], ["O", "4b", 0.25, 0.5146, 0.517], ["O", "4b", 0.25, 0.7048, 0.5908], ["O", "8c", 0.0556, 0.148, 0.7104]], "relaxed_in": "r²SCAN", "starting_structure": "a calculated one from the Alexandria database", "slab": {"atoms": 36, "thickness_A": 19.6, "surface_cell": {"a": 4.5, "b": 6.88, "gamma": 90.0}}}, "ground_state": {"method": "r²SCAN", "program": "dft", "energy_above_hull_meV_per_atom": 35, "magnetic_order": "none"}, "notes_on_the_results": {"notes": ["The values leave out spin–orbit coupling, which takes the crystal's gap from 3.22 to 3.07 eV, and can move both band edges.", "The remaining notes are on the crystal's structure and ground state.", "The crystal lies 35 meV per atom above another structure of this formula, a measured one (COD 1520934) in space group P2_12_12_1.", "Another structure of this formula, a measured one (COD 1530871) in space group P4_32_12, lies 34 meV per atom below the crystal."]}, "run_times": {"this_property": ["The learned potential PET-OMat, first guess at the structure, which DFT may not use (12 atoms): 11 s on 4 vCPUs (Intel Xeon).", "The learned potential PET-OMat, screening and relaxations of candidate slabs, 4 runs (at most 128 atoms): from 1.8 min (1 face) to 9.5 min (13 faces) on 16 vCPUs (AMD EPYC), summing to 19 min.", "r²SCAN relaxation in a fixed cell, 6 runs (cell with vacuum): from 10 s (24 atoms, 12 k-points, 6 steps) to 34 s (36 atoms, 16 k-points, 11 steps) on 16 vCPUs, summing to 2.1 min.", "r²SCAN single point, 12 runs: from 9 s (12 atoms, 54 k-points) to 47 s (36 atoms, 15 k-points, cell with vacuum) on 4 vCPUs, summing to 5.0 min.", "r²SCAN single point, 14 runs: from 14 s (12 atoms, 1,024 k-points) to 20 min (192 atoms, 20 k-points, cell with vacuum) on 16 vCPUs, summing to 49 min.", "r²SCAN single point with band energies, 3 runs (36 atoms, 15 k-points, cell with vacuum): from 26 s (bands at 26 k-points) to 46 s (bands at 22 k-points) on 16 vCPUs, summing to 1.9 min.", "r²SCAN single point with band energies, 2 runs (12 atoms, bands at 1 k-point): 5 s (32 k-points) and 5 s (45 k-points) on 4 vCPUs (AMD EPYC).", "HSE06 single point with band energies (12 atoms, 32 k-points, bands at 5 k-points): 14 s on 16 vCPUs (AMD EPYC).", "HSE06 single point, 2 runs (24 atoms, cell with vacuum): 17 s (6 k-points) and 47 s (9 k-points) on 16 vCPUs.", "Together these used 20 vCPU-hours.", "These runs were for 7 cuts of its faces together."]}}